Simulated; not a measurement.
{"step": "SiHCH3* → CH3* + SiH*", "face": "CoSi₂(111)", "about": "Part of a network of reactions for the thermal atomic layer deposition of CoSi2 on itself. The slab was cut from the crystal at rev-vdW-DF2's lattice (a = 5.349 Å), and is 10.7 Å thick, with its lowest 50% of atoms held and Si outermost. In rev-vdW-DF2 it had the lowest surface energy of 18 endings of 9 low-index faces that aren't polar, each in its smallest cell, at chemical potentials midway between those of the film's equilibria with its two neighbouring solids. In rev-vdW-DF2's tests of this slab with Cl, CO and an adatom, a finer k-mesh than the energies' moved an energy of adsorption by up to 0.02 eV (1.6%), a wider cell (where the site was the same) by 0.01 eV (1.2%), and more held layers by 0.09 eV (7.5%), where the percentages are of those energies' mean size.", "method": "Plane-wave PAW DFT in our DFT code. rev-vdW-DF2 made the structures and vibrations, from starts that learned potentials proposed, and r²SCAN+rVV10, optB88-vdW and RPBE are single points on those structures. optB88-vdW is close kin to rev-vdW-DF2, so their agreement shows little, and RPBE has no dispersion, so it binds large fragments too weakly. A star marks what is adsorbed. Each fragment is alone in its cell on a clean face, where a film that grows is crowded and rough. Energies are electronic, with no zero-point energy unless they say so. The slab is Co36Si72, with its lowest 54 atoms held, in a cell of 1.12 nm² by 27.5 Å, with a dipole correction. Its k-mesh is 2×2 shifted for structures and 3×3 shifted for energies, which are extrapolated from a Gaussian smearing of 0.2 eV. Each energy had a search for lower electronic states. rev-vdW-DF2's also tested for a magnet, and the other methods have spin only where it found one. Wavenumbers are with the slab held still, so by the reduced mass the stretch of a bond to one of its atoms is too low, by up to about half where that atom is much the lighter. Reactants and products are each at their lowest found, and apart, from runs that aren't among those timed here. Atoms count as bonded within 1.22 times the sum of their covalent radii plus 0.1 Å, and hollows of different stacking aren't told apart.", "search": "The learned potential PET-MAD began 18 scans and 40 guesses with the bonds half made, and refined the lowest, which it also tried at 24 other places. Another learned potential climbed from 32 copies of the lowest tops. DFT tried 3 of the lowest paths, and a lower one may exist. Moves between sites and conformers are taken to be faster than the step. One calculator jumped between all these structures, which is the likely cause of any warning on its trajectory's energy.", "known_errors": ["Against 15 barriers of small molecules on Ru, Rh, Ir and NiAl, derived from measurements (three are those of functionals that match molecular beams, one of them RPBE), the mean absolute error was 0.41 eV (46% of the mean size) in rev-vdW-DF2, 0.50 (55%) in r²SCAN+rVV10, 0.35 (39%) in optB88-vdW and 0.16 (18%) in RPBE. On average rev-vdW-DF2 put the 7 from the gas 0.56 eV (77%) too low, the 5 splittings on the surface 0.29 eV (31%) too low and the 3 recombinations 0.28 eV (22%) too high. In rev-vdW-DF2, 29 differences between them of over 0.2 eV (0.87 on average) were 58% off, and 86% had the right sign. So rev-vdW-DF2 missed our pass mark (0.2 eV and 25%, with differences under 50% off and 85% right in sign). RPBE met it. Trends between faces are barely tested. No measured case had a halogen, a precursor or a large ligand, or was on Mo or a silicide.", "A random 162 steps were searched again on PET-MAD alone, about three times as hard and from another seed. In rev-vdW-DF2 its top was over 0.1 eV lower (about 14% of a typical barrier) in 24, and that much higher in 11. Only 10 of the lower ones were converged saddles that lead to the products, and those were at most 0.5 eV lower.", "As a test of the program alone, VASP made r²SCAN+rVV10 single points on the same structures for 1099 steps of smaller fragments without spin. Its barriers differed from our DFT code's by a mean 0.004 eV (0.6% of their mean size), and by at most 0.03."], "outcome": "The top is a saddle that was converged on DFT's forces, with a negative curvature along its mode. DFT relaxations from its two sides gave the structures before and after it. Those could stop at 0.05 eV/Å, so either may be a shelf and no true minimum.", "top_above_the_reactants_eV": {"rev-vdW-DF2": 1.34, "r²SCAN+rVV10": 1.37, "optB88-vdW": 1.38, "RPBE": 1.43, "range": "0.09 eV, 7% of their mean size (0.04 eV without RPBE)"}, "reaction_energy_eV": {"rev-vdW-DF2": 0.08, "r²SCAN+rVV10": -0.15, "optB88-vdW": 0.2, "RPBE": 0.01, "range": "0.35 eV, 318% of their mean size (0.35 eV without RPBE)", "signs": "differ"}, "rates": {"about": "By transition-state theory, at kT/h over the highest in free energy of the top and the two sides, with no tunnelling, diffusion or count of equivalent paths. Where two fragments meet, a constant is per site, and is to be multiplied by both coverages. The adsorbate's atoms vibrate harmonically on a rigid slab, with imaginary modes and those under 50 cm⁻¹ raised to that, which understates the entropy of what is loosely bound.", "°C": [200, 300, 400], "forward": {"rev-vdW-DF2_zero_point_change_to_the_top_eV": -0.05, "rev-vdW-DF2_prefactor_over_the_top_at_300_°C_per_s": "1.5e+12", "log10_rate_constant_per_s": {"rev-vdW-DF2": [-1.6, 0.8, 2.6], "r²SCAN+rVV10": [-2.0, 0.5, 2.3], "optB88-vdW": [-2.0, 0.5, 2.2], "RPBE": [-2.6, 0.0, 1.9], "range": [1.0, 0.8, 0.7], "range_without_RPBE": [0.4, 0.3, 0.4]}}, "backward": {"rev-vdW-DF2_zero_point_change_to_the_top_eV": -0.04, "rev-vdW-DF2_prefactor_over_the_top_at_300_°C_per_s": "5.7e+12", "log10_rate_constant_per_s": {"rev-vdW-DF2": [-0.2, 2.1, 3.7], "r²SCAN+rVV10": [-3.0, -0.2, 1.7], "optB88-vdW": [0.6, 2.8, 4.3], "RPBE": [-1.9, 0.7, 2.5], "range": [3.6, 3.0, 2.6], "range_without_RPBE": [3.6, 3.0, 2.6]}}}, "in_rev-vdW-DF2": {"apart": {"SiHCH3*": "Si to 1 Co and 2 Si", "CH3*": "C to 1 Si", "SiH*": "Si to 3 Co and 4 Si"}, "along_the_path": {"before": {"eV_against_the_top_on_the_structures_mesh": -1.33, "parting_C1–Si5_Å": 1.88, "bonded": "Si to 1 Co and 2 Si"}, "top": {"eV_against_the_top_on_the_structures_mesh": 0.0, "parting_C1–Si5_Å": 2.3, "bonded": "C to 1 Si; Si to 1 Co and 3 Si"}, "after": {"eV_against_the_top_on_the_structures_mesh": -0.52, "parting_C1–Si5_Å": 3.41, "bonded": "C to 1 Si; Si to 1 Co and 2 Si"}}, "at_the_top": {"bonds_to_the_slab_Å": {"C1–Si(s)": [2.1], "Si5–Co(s)": [2.15], "Si5–Si(s)": [2.37, 2.58, 2.9]}, "own_bonds_Å": {"C1–H2": 1.1, "C1–H3": 1.11, "C1–H4": 1.1, "C1–Si5": 2.3, "Si5–H6": 1.5}, "bader_charge_e": -0.14, "bader_charges_e": {"C1": -0.72, "H2": 0.08, "H3": 0.04, "H4": 0.04, "Si5": 1.02, "H6": -0.61}, "work_function_eV": {"clean": 5.15, "with_it": 4.5}, "d_band_centre_of_the_bonded_atoms_when_clean_eV": -1.26, "largest_move_of_a_slab_atom_Å": 0.16, "wavenumbers_cm-1": "249i 105 146 201 220 331 386 448 566 672 696 1185 1356 1372 2112 2886 2943 3018", "structure_Å": "C1 0.00 0.00 2.18; H2 0.84 -0.71 2.12; H3 -0.78 -0.59 2.70; H4 0.32 0.85 2.81; Si5 -1.85 1.12 1.42; H6 -1.89 1.85 2.72; Si(s) 0.20 0.27 0.10; Co(s) -1.65 1.45 -0.70; Si(s) -3.63 0.22 0.14; Si(s) -1.69 3.63 -0.02"}}, "run_times": ["a search for a fragment's poses with the learned potential PET-MAD (114 atoms): 366 s on 16 vCPUs (AMD EPYC).", "a search for a step's saddles with the learned potential PET-MAD (114 atoms): 1,828 s on 16 vCPUs (AMD EPYC).", "rev-vdW-DF2 search for a saddle and its ends in our DFT code, with the learned potential PET-MAD choosing the steps, 2 runs (114 atoms): 765 to 896 s each on 16 vCPUs (AMD EPYC).", "rev-vdW-DF2 relaxation of a slab in our DFT code (108 atoms): 32 s on 16 vCPUs (AMD EPYC).", "rev-vdW-DF2 single point on a slab in our DFT code, with a search for lower electronic states, 3 runs (108 to 114 atoms): 19 to 388 s each on 16 vCPUs (AMD EPYC).", "r²SCAN+rVV10 single point on a slab in our DFT code, with a search for lower electronic states, 2 runs (108 to 114 atoms): 115 to 230 s each on 16 vCPUs (AMD EPYC).", "optB88-vdW single point on a slab in our DFT code, with a search for lower electronic states, 2 runs (108 to 114 atoms): 45 to 79 s each on 16 vCPUs (AMD EPYC).", "RPBE single point on a slab in our DFT code, with a search for lower electronic states, 2 runs (108 to 114 atoms): 34 to 61 s each on 16 vCPUs (AMD EPYC).", "searches for saddles and their ends with a learned potential, and not DFT (114 atoms): 25 s on one shared H100.", "rev-vdW-DF2 force constants of an adsorbate by finite differences in our DFT code (114 atoms): 945 s on 16 vCPUs (AMD EPYC)."]}